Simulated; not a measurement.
{"formula": "Cr2O3F", "space_group": "Imma", "property": "electric field gradients and quadrupole couplings", "method": {"name": "r²SCAN+U (U = 1 eV on Cr)", "program": "dft", "known_error": "In our tests on 74 crystals, none a known magnet or with a U, 83 quadrupole couplings lay typically 10% from the measured ones, but small ones can be far off, and in four salts with nearly degenerate d orbitals Fe's Mössbauer splittings were mostly 1.6 to 3 times too large."}, "notes": ["The gradients are for atoms at rest. Vzz is the tensor's principal value of largest size. A coupling is the size of eQVzz/h, for the isotope's tabulated quadrupole moment Q (Stone, IAEA, INDC(NDS)-0833, 2021). A site's number counts its element's sites in the structure's order.", "The gradients are those of the magnetic state, whose order, uneven filling of the orbitals or slight distortion can give a site a gradient or an asymmetry that the structure's symmetry forbids. Where it makes a site's atoms differ, the largest is given. An NQR line leaves out the hyperfine field of that order, which would split it.", "The remaining notes are on the crystal's structure and ground state.", "r²SCAN+U can choose the wrong magnetic order, or give one to a crystal that really has none."], "caution": "Some of these results are doubtful; see the notes after them.", "values": {"sites": {"Cr1": {"Vzz_1e21_V_per_m2": 9.26, "asymmetry": 0.16, "isotope": "53Cr", "quadrupole_coupling_size_MHz": 33.6, "highest_NQR_line_MHz": 16.9}, "Cr2": {"Vzz_1e21_V_per_m2": 8.59, "asymmetry": 0.65, "isotope": "53Cr", "quadrupole_coupling_size_MHz": 31.1, "highest_NQR_line_MHz": 16.6}, "O1": {"Vzz_1e21_V_per_m2": 4.38, "asymmetry": 1.0, "isotope": "17O", "quadrupole_coupling_size_MHz": 2.71, "highest_NQR_line_MHz": 0.717}, "O2": {"Vzz_1e21_V_per_m2": -3.02, "asymmetry": 0.43, "Vzz_axis": "at 90° to its shortest bond (to Cr)", "isotope": "17O", "quadrupole_coupling_size_MHz": 1.87, "highest_NQR_line_MHz": 0.542}, "F": {"Vzz_1e21_V_per_m2": -10.8, "asymmetry": 0.23}}}, "structure": {"cell": {"a": 5.876, "b": 6.25, "c": 6.543}, "sites": [["Cr", "4c", 0.25, 0.25, 0.25], ["Cr", "4e", 0, 0.25, 0.7174], ["O", "4e", 0, 0.25, 0.4381], ["O", "8g", 0.25, 0.5555, 0.25], ["F", "4e", 0, 0.25, 0.05]], "relaxed_in": "r²SCAN+U (U = 1 eV on Cr)", "starting_structure": "a calculated one from the Alexandria database"}, "ground_state": {"method": "r²SCAN+U", "program": "dft", "energy_above_hull_meV_per_atom": 29, "magnetic_order": "ferromagnetic"}, "notes_on_the_results": {"notes": ["By Löwdin's projections, O1's p orbital along the axis of Vzz holds 1.58 electrons, and the two across it 1.67 each on average; O2's p orbital along the axis of Vzz holds 1.69 electrons, and the two across it 1.63 each on average. These counts move charge from anions to cations, so they compare only between sites with like neighbours, and to about 0.03 electron. In our tests an imbalance of under 0.2 electron followed the gradient poorly.", "At Cr1, Cr2 and F, a coarser mesh of k-points may change the gradient by up to a quarter, or by 0.04 × 10²¹ V/m² where it is small.", "Where the asymmetry is near 1, Vzz's sign and axis say little.", "The remaining notes are on the crystal's structure and ground state.", "The electrons with a U may settle in several states, and this is the lowest that a search found in this cell.", "The crystal comes out as a metal with its U, which suits insulators: a U favours moments, and an order of charges or orbitals that would open a gap can be missed."]}, "run_times": {"this_property": ["r²SCAN+U single point with electric field gradients, 2 runs (12 atoms, spin-polarised): 25 s (9×9×9 k-mesh) and 46 s (12×12×12 k-mesh) on 16 vCPUs.", "r²SCAN+U single point (12 atoms, 9×9×9 k-mesh, spin-polarised): 29 s on 16 vCPUs (AMD EPYC).", "Together these used 27 vCPU-minutes."]}}